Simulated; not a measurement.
{"formula": "RbBeScSe3", "space_group": "Cmcm", "property": "relaxed structure and formation energy", "method": {"name": "r²SCAN+rVV10", "program": "dft"}, "notes": ["A learned potential took the relaxation's first steps, and DFT finished it. No distortion of lower symmetry was looked for, except any that an order of spins or orbitals brings, so the crystal may be unstable against one.", "The hull is built from a list of measured and predicted phases of these elements, in the same method. Most of those were relaxed by a learned potential and then loosely by DFT, which in a few left the potential's cell as it was.", "In our tests the cohesive energies of 22 transition metals missed by 0.4 eV per atom on average, and a compound carries its elements' errors in proportion.", "A label such as Se1 counts that element's sites, in the structure's order.", "The formation energy is relative to bcc Rb, hcp Be, hcp Sc (ferromagnetic in r²SCAN+rVV10, unlike the real metal; the moments lower that metal by about 40 meV per Sc atom) and trigonal Se.", "Our list of phases has no other structure of this formula, so none was compared.", "The gap in r²SCAN+rVV10 is typically 20 to 30% too narrow, by our tests."], "structure": {"cell": {"a": 3.849, "b": 15.034, "c": 10.27}, "sites": [["Rb", "4c", 0, 0.26, 0.25], ["Be", "4c", 0, 0.5389, 0.25], ["Sc", "4a", 0, 0, 0], ["Se", "4c", 0, 0.9475, 0.25], ["Se", "8f", 0, 0.3829, 0.5662]], "relaxed_in": "r²SCAN+rVV10", "before_relaxation": {"source": "a calculated one from the Open Quantum Materials Database", "space_group": "Cmcm", "cell": {"a": 3.877, "b": 15.439, "c": 10.364}, "sites": [["Rb", "4c", 0, 0.2568, 0.25], ["Be", "4c", 0, 0.5341, 0.25], ["Sc", "4a", 0, 0, 0], ["Se", "4c", 0, 0.9451, 0.25], ["Se", "8f", 0, 0.3866, 0.5689]]}}, "values": {"formation_energy_eV_per_atom": -1.569, "energy_above_hull_meV_per_atom": 0, "cohesive_energy_eV_per_atom": 4.41, "band_gap_eV": 1.9, "gap_is_direct": false, "least_direct_gap_eV": 2.0, "density_g_per_cm3": 4.21, "volume_Å3_per_atom": 24.76, "magnetic_order": "none", "dimensions_of_bonding": 3, "is_polar": false, "nearest_neighbours_Å": {"Be–Se": 2.22, "Sc–Se": 2.69, "Rb–Se": 3.41}, "neighbours": {"Rb": "8 Se (2 at 3.41, 4 at 3.45 and 2 at 3.74 Å)", "Be": "4 Se (2 at 2.22 and 2 at 2.36 Å) [BeSe₄ tetrahedron, angles 108 to 116°]", "Sc": "6 Se (2 at 2.69 and 4 at 2.70 Å) [ScSe₆ octahedron]", "Se1": "2 Be at 2.36 Å (109° apart), 2 Sc at 2.69 Å and 2 Rb at 3.41 Å", "Se2": "1 Be at 2.22 Å, 2 Sc at 2.70 Å and 3 Rb (2 at 3.45 and 1 at 3.74 Å)"}, "shortest_distances_of_other_pairs_Å": {"Be–Sc": 3.26, "Rb–Be": 3.84, "Rb–Rb": 3.85, "Be–Be": 3.85, "Sc–Sc": 3.85}, "lowest_mixture_of_other_formulas": [{"formula": "RbScSe2", "space_group": "R-3m", "share_of_atoms": 0.667, "formation_energy_eV_per_atom": -1.867, "structure_is_by_analogy": true}, {"formula": "BeSe", "space_group": "F-43m", "share_of_atoms": 0.333, "formation_energy_eV_per_atom": -0.943, "structure_is_from": "the Materials Project"}], "energy_above_that_mixture_meV_per_atom": -10}, "notes_on_the_results": {"notes": ["Through its 4 Se, Be shares edges with 4 Sc, and corners with 2 Be (Be–Se–Be 109°). Through its 6 Se, Sc shares edges with 4 Be and 2 Sc, and corners with 2 Sc (Sc–Se–Sc 146°). That count leaves out Rb.", "The relaxed crystal is itself among the listed phases, one from OQMD.", "No moments survive from a start with parallel spins.", "The band gap is indirect, from Γ to the zone-boundary point k = (0, 1, 0). The least direct gap lies at the zone-boundary point k = (0, 1, 0). Here k is in the reciprocal axes of the conventional cell."], "on_the_method": {"known_error": "On compounds with a large volume per atom in our tests, it missed measured formation enthalpies by 0.06 eV per atom and volumes by 1.7% on average. Its competing phases and elements may have used any of our builds. Put on one zero, their energies agreed within 0.13 meV per atom in nine of ten, but about one magnetic run in fifty ended in another state."}}, "run_times": {"relaxation_and_ground_state": ["The learned potential PET-MAD, first guess at the structure, which DFT may not use (12 atoms): 10 s on 4 vCPUs (AMD EPYC).", "r²SCAN+rVV10 single point, 2 runs (12 atoms): 15 s (144 k-points) and 16 s (48 k-points, spin-polarised) on 4 vCPUs (AMD EPYC).", "r²SCAN+rVV10 relaxation (12 atoms, 48 k-points, 5 steps): 9 s on 16 vCPUs (AMD EPYC).", "r²SCAN+rVV10 single point with band energies (12 atoms, 48 k-points, bands at 66 k-points): 9 s on 16 vCPUs (AMD EPYC).", "r²SCAN+rVV10 single point with band energies, 2 runs (12 atoms, 48 k-points): 10 s (bands at 17 k-points) and 10 s (bands at 7 k-points) on 4 vCPUs (AMD EPYC).", "Together these used 8.9 vCPU-minutes."]}}